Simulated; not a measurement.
{"formula": "MgAl2O4", "space_group": "Fd-3m", "property": "the elastic constants, and the bulk, shear and Young's moduli", "method": {"name": "small strains, starting from the crystal as relaxed in PBE+D3", "program": "our DFT code", "run_in": "PBE+D3", "as_run": ["Our DFT code strained the relaxed crystal, in PBE+D3."], "in_general": "The cell is strained slightly along each independent direction, its atoms are relaxed, and the elastic constants are read from the stresses, in the ground state's own method and magnetic order. The moduli are Hill's means for a dense polycrystal at 0 K. They say how a perfect crystal gives at first, and nothing of when it yields or breaks. Our DFT code, VASP or ABINIT gives the forces and stresses, and our own scripts fit the constants to them. Outside our DFT code they also relax the atoms, and they correct VASP's stress for its cutoff."}, "notes": ["Our DFT code strained the relaxed crystal, in PBE+D3."], "values": {"bulk_modulus_in_GPa": 189, "shear_modulus_in_GPa": 98, "Young's_modulus_in_GPa": 252}, "structure": {"origin_choice": 2, "cell": {"a": 8.112}, "sites": [["Mg", "8a", 0.125, 0.125, 0.125], ["Al", "16d", 0.5, 0.5, 0.5], ["O", "32e", 0.2633, 0.2633, 0.2633]], "relaxed_in": "PBE+D3", "starting_structure": "a measured one from the Crystallography Open Database"}, "notes_on_the_results": {"notes": ["Elastic constants in GPa (atoms relaxed under strains of about 1%): C₁₁ = 263, C₁₂ = 152, C₄₄ = 144.", "A polycrystal, by Hill's mean: bulk modulus 189 GPa, shear modulus 98.4 GPa, Young's modulus 252 GPa, Poisson's ratio 0.28."]}, "run_times": {"this_calculation": ["Our DFT code, PBE+D3 relaxation in a fixed cell for the elastic constants, 3 runs (14 atoms, 5×5×5 k-mesh): from 2 s (1 step) to 13 s (5 steps) on 4 vCPUs (Intel Xeon), summing to 27 s."]}}